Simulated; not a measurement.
{"formula": "Y6Ir5", "space_group": "Immm", "property": "orbital make-up of the electronic states", "method": {"name": "r²SCAN, with Löwdin's projections of the states", "program": "our DFT code", "known_error": "In our tests on 61 crystals, our DFT code and VASP agreed within 0.05 eV on a centre and 1 point on a share nine times in ten, but another choice of orbitals often changes a share by 10 to 60% of itself, and typically moves a centre by 0.1 eV, or by 0.3 for an early metal's d and 0.7 for a metal's p."}, "notes": ["Our DFT code projects the states on free atoms' orbitals, made orthogonal by Löwdin's method, and our own script averages over energy, so counts and shares are approximate.", "A shell's centre is the mean energy of the middle 80% of its filled states, over all its element's atoms, and its marks are the means around their 10% and 90% points. Its count includes its share of the bonds, so a formally empty shell has one too.", "Energies are from the Fermi level, and states are counted down to −12 eV, or −17 for Y 4d. A shell may have gaps between its marks, so its centre is a mean and needn't be a level. Weight in a distant band can pull a mark far out, and the centre too.", "Densities of states are of both spins, and are converged to about 5%, except beside narrow peaks and in dips. Those at the Fermi level are averaged over about 0.1 eV, so beside a steep edge they take in its tail.", "The rest of the states lies in shells that aren't named, such as most elements' outer s, or in no orbital, as between the atoms. Most metals' empty p shells aren't projected on, so their neighbours' counts and shares take in part of that weight.", "The d shell of Y is wide enough to take in part of the neighbours' states, so its weight in the filled states and at the Fermi level can be too high.", "These states are calculated without spin–orbit coupling, which would split Ir 5d."], "values": {"filled_shells": {"Y 4d": {"electrons_per_atom": 2.1, "centre_eV": -2.56, "lower_mark_eV": -4.3, "upper_mark_eV": -0.6}, "Ir 5d": {"electrons_per_atom": 8.1, "centre_eV": -2.51, "lower_mark_eV": -3.6, "upper_mark_eV": -1.4}}, "states_at_the_fermi_level_per_eV_per_atom": 0.42, "mean_states_per_eV_per_atom_in_ranges_from_the_fermi_level": {"−1.5 to 0 eV": 0.54, "−0.3 to 0 eV": 0.43, "0 to 0.3 eV": 0.37, "0 to 1.5 eV": 0.54}, "shares_at_the_fermi_level_percent": {"Y 4d": 52, "Ir 5d": 23, "the rest": 24}, "states_at_the_fermi_level_per_eV_per_atom_of_its_element": {"Y 4d": 0.4, "Ir 5d": 0.21}}, "structure": {"cell": {"a": 4.845, "b": 6.708, "c": 14.576}, "sites": [["Y", "4g", 0, 0.2521, 0], ["Y", "8l", 0, 0.248, 0.3341], ["Ir", "2b", 0, 0.5, 0.5], ["Ir", "4i", 0, 0, 0.1658], ["Ir", "4j", 0.5, 0, 0.3319]], "relaxed_in": "r²SCAN", "starting_structure": "a calculated one from the Alexandria database"}, "ground_state": {"method": "r²SCAN", "program": "our DFT code", "energy_above_hull_meV_per_atom": 11, "magnetic_order": "none"}, "notes_on_the_results": {"notes": ["Within 1.5 eV of the Fermi level the density of states, per eV and atom and averaged over about 0.1 eV, is highest (0.88) at +1.15 eV. Within 1.5 eV of the Fermi level it is lowest (0.36) at +0.20 eV."]}, "run_times": {"this_property": ["Our DFT code, r²SCAN single point with density of states (11 atoms, 8×8×8 k-mesh, 14×14×14 k-mesh for the density of states): 54 s on 16 vCPUs (AMD EPYC)."]}}